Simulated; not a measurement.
{"formula": "Ti2RhGa3", "space_group": "P6_3/mmc", "property": "magnetic moments under pressure", "method": {"name": "r²SCAN, from cells of slightly less and more volume with the shape and atoms relaxed, at 0 K", "program": "dft", "known_error": "In our tests of r²SCAN on three strongly magnetic metals, the net moment's fall with pressure was within 12% of the measured one in two of them, but three times too small in YFe₂, and in 29 crystals whose d ln m/d ln V was 1 or more, another meta-GGA found no magnetic order in half, and typically differed by a factor of two in the rest."}, "caution": "The crystal's structure or ground state is in some doubt; see the notes after the results.", "structure": {"cell": {"a": 4.303, "c": 11.467}, "sites": [["Ti", "4e", 0, 0, 0.1315], ["Rh", "2c", "1/3", "2/3", 0.25], ["Ga", "2d", "1/3", "2/3", 0.75], ["Ga", "4f", "1/3", "2/3", 0.0249]], "relaxed_in": "r²SCAN", "starting_structure": "a calculated one from the Alexandria database"}, "values": {"log_moment_slope_with_log_volume": 2.86, "hydrostatic_bulk_modulus_GPa": 132}, "ground_state": {"method": "r²SCAN", "program": "dft", "energy_above_hull_meV_per_atom": 27, "magnetic_order": "antiferromagnetic"}, "notes_on_the_results": {"notes": ["With 2% less and more volume (steps of 0.02 in ln V), and the shape and atoms relaxed, in the same magnetic order, the pressure changes by +2.77 and −2.52 GPa, which is a bulk modulus of 132 GPa. Each 1% of volume changes a by 0.27% and c by 0.46%.", "The integral of the spin density's size, which is 0.23 μB per atom, changes by −5.55% when squeezed and by +5.88% when stretched, so d ln m/d ln V is 2.86.", "The remaining notes are on the crystal's structure and ground state.", "Only some starts reach its moments, and DFT often gives such a metal moments that the real one lacks, so this one's may not be real."]}, "run_times": {"this_property": ["r²SCAN relaxation in a fixed cell, 8 runs (24 atoms, 240 k-points, spin-polarised): from 67 s (2 steps) to 2.0 min (4 steps) on 16 vCPUs (AMD EPYC), summing to 12 min."]}}